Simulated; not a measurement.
{"fragment": "CHNH", "formula": "CH2N", "face": "β-Mo₂N(001)", "about": "Part of a network of reactions for the thermal atomic layer deposition of Mo2N on itself. The slab was cut from the crystal at rev-vdW-DF2's lattice (a = 4.244, c = 7.987 Å), and is 10.3 Å thick, with its lowest 67% of atoms held and Mo and N outermost. In rev-vdW-DF2 it had the lowest surface energy of 12 endings with the film's own formula, of 8 low-index faces that aren't polar, each in its smallest cell. In rev-vdW-DF2's tests of this slab with Cl, CO and an adatom, a finer k-mesh than the energies' moved an energy of adsorption by up to 0.03 eV (1.3%), a wider cell (where the site was the same) by 0.01 eV (0.4%), and more held layers by 0.01 eV (0.6%), where the percentages are of those energies' mean size. In rev-vdW-DF2 3.5% of the bulk crystal's phonon modes are imaginary, down to 125i cm⁻¹, so it may distort, though this slab didn't. By that functional's static energies this ending would take up more N wherever the film is stable, so a lone fragment here binds to a face that would probably be partly covered. Vibrations are taken on a rigid slab, so by the reduced mass the stretch of a bond to one of its N, other than H's, can be a quarter or more too low. The film is taken to be this form of the crystal, though it may grow in another, or be amorphous.", "method": "Plane-wave PAW DFT. rev-vdW-DF2 made the structures and vibrations, from starts that learned potentials proposed, and r²SCAN+rVV10, optB88-vdW and RPBE are single points on those structures. optB88-vdW is close kin to rev-vdW-DF2, so their agreement shows little, and RPBE has no dispersion, so it binds large fragments too weakly. A star marks what is adsorbed. Each fragment is alone in its cell on a clean face, where a film that grows is crowded and rough. Energies are electronic, with no zero-point energy unless they say so. The slab is Mo72N36, with its lowest 72 atoms held, in a cell of 1.08 nm² by 25 Å, with a dipole correction. Its k-mesh is 2×2 shifted for structures and 3×3 shifted for energies, which are extrapolated from a Gaussian smearing of 0.2 eV. Each energy had a search for lower electronic states. rev-vdW-DF2's also tested for a magnet, and the other methods have spin only where it found one. Free molecules and solids were relaxed in rev-vdW-DF2 too, in cells and meshes of their own, and each method has one cutoff for them and the slab. Atoms count as bonded within 1.22 times the sum of their covalent radii plus 0.1 Å, and hollows of different stacking aren't told apart. Wavenumbers are with the slab held still, so by the reduced mass the stretch of a bond to one of its atoms is too low, by up to about half where that atom is much the lighter.", "search": "The learned potential PET-MAD relaxed 40 starts, which were made by docking it at random sites. It then tried 16 changes to the lowest. Another learned potential relaxed 96 more starts. DFT relaxed 3 of the proposed structures.", "known_errors": ["Against 9 binding energies of H, O and small molecules on Ru, Rh and Ir, derived from measurements, the mean absolute error was 0.33 eV (29% of the mean size) in rev-vdW-DF2, 0.49 (43%) in r²SCAN+rVV10, 0.33 (29%) in optB88-vdW and 0.29 (25%) in RPBE. In rev-vdW-DF2, all of them were too strong. RPBE's error is mostly that of NH₃ and two alkanes, which it binds too weakly or not at all. In rev-vdW-DF2, 7 differences between them of over 0.2 eV (0.61 on average) were 25% off, and 100% had the right sign. So rev-vdW-DF2 missed our pass mark (0.2 eV and 25%, with differences under 50% off and 85% right in sign). Trends between faces are barely tested. No measured case had a halogen, a precursor or a large ligand, or was on Mo or a compound.", "A random 75 early fragments were searched again, about three times as hard and from another seed. In rev-vdW-DF2 that found a state over 0.1 eV lower (3% of a mean formation energy) in 6 of them, by at most 0.8 eV. The larger ones among them had had about 50 to 65 starts on PET-MAD, where later ones have 112."], "formation_energy_eV": {"reaction": "CH4(g) + NH3(g) → CHNH* + 2.5 H2(g)", "rev-vdW-DF2": 0.32, "r²SCAN+rVV10": 0.49, "optB88-vdW": 0.33, "RPBE": 1.3, "range": "0.98 eV, 161% of their mean size (0.17 eV without RPBE)", "signs": "agree"}, "in_rev-vdW-DF2": {"bonded": "C to 2 Mo; N to 2 Mo", "bonds_to_the_slab_Å": {"C1–Mo(s)": [2.15, 2.2], "N3–Mo(s)": [2.16, 2.2]}, "own_bonds_Å": {"C1–H2": 1.11, "C1–N3": 1.43, "N3–H4": 1.03}, "bader_charge_e": -0.97, "bader_charges_e": {"C1": -0.19, "H2": 0.02, "N3": -1.16, "H4": 0.36}, "work_function_eV": {"clean": 4.15, "with_it": 3.95}, "d_band_centre_of_the_bonded_atoms_when_clean_eV": -0.3, "largest_move_of_a_slab_atom_Å": 0.14, "wavenumbers_cm-1": "260 309 421 441 452 474 619 1003 1068 1205 2876 3350", "poses_and_their_eV_above_it_on_the_structures_mesh": [["C to 2 Mo; N to 2 Mo", 0.0], ["C to 2 Mo; N to 2 Mo", 0.58]], "structure_Å": "C1 0.00 0.00 1.18; H2 -0.55 0.13 2.13; N3 1.42 0.02 1.26; H4 1.83 0.06 2.20; Mo(s) -0.81 -1.36 -0.27; Mo(s) -0.80 1.50 -0.22; Mo(s) 2.08 1.44 -0.29; Mo(s) 2.11 -1.39 -0.22"}, "run_times": ["a search for a fragment's poses with the learned potential PET-MAD (112 atoms): 203 s on 16 vCPUs (Intel Xeon).", "relaxations with a learned potential, and not DFT (112 atoms): 16 s on one shared H100.", "rev-vdW-DF2 relaxation of a slab, 4 runs (108 to 112 atoms): 56 to 239 s each on 16 vCPUs (AMD EPYC).", "rev-vdW-DF2 single point on a slab, with a search for lower electronic states, 3 runs (108 to 112 atoms): 35 to 915 s each on 16 vCPUs (AMD EPYC, Intel Xeon).", "r²SCAN+rVV10 single point on a slab, with a search for lower electronic states, 2 runs (108 to 112 atoms): 332 to 651 s each on 16 vCPUs (Intel Xeon).", "optB88-vdW single point on a slab, with a search for lower electronic states, 2 runs (108 to 112 atoms): 64 to 247 s each on 16 vCPUs (AMD EPYC, Intel Xeon).", "RPBE single point on a slab, with a search for lower electronic states, 2 runs (108 to 112 atoms): 61 to 180 s each on 16 vCPUs (AMD EPYC, Intel Xeon).", "rev-vdW-DF2 force constants of an adsorbate by finite differences in the DFT code (112 atoms): 982 s on 16 vCPUs (Intel Xeon)."]}